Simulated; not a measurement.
{"formula": "Ag3AsS3", "space_group": "R3c", "property": "vacancy", "of": {"defect": "As vacancy", "charge": 0}, "method": {"name": "r²SCAN supercell, relaxed in a fixed cell", "program": "dft", "known_error": "In 25 pure metals the vacancy's energy was 0.3 eV from the measured one on average and up to 1.1 eV off, and five vacancies other than O's in compounds with a gap were 0.2 to 1.1 eV too low; no alloy or metallic compound was checked, and of magnetic compounds only two oxides, whose O vacancies were 0.3 and 0.9 eV too high."}, "notes": ["Only the neutral defect was calculated, though in a crystal with a gap a charged one may cost less.", "The remaining notes are on the crystal's structure and ground state.", "r²SCAN puts Cu's and Ag's filled d levels too high, so such a compound's gap is typically 0.6 to 1.1 eV too narrow, and can close."], "values": {"formation_energy_with_its_atom_put_in_its_element_eV": null, "element_as": null, "change_of_net_moment_muB": null}, "structure": {"cell": {"a": 10.733, "c": 9.138}, "sites": [["Ag", "18b", 0.0374, 0.4135, 0], ["As", "6a", 0, 0, 0.1167], ["S", "18b", 0.2155, 0.0996, 0.9971]], "relaxed_in": "r²SCAN", "starting_structure": "a measured one from the Crystallography Open Database"}, "ground_state": {"method": "r²SCAN", "program": "dft", "energy_above_hull_meV_per_atom": 0, "magnetic_order": "none"}, "notes_on_the_results": {"notes": ["Its energy isn't settled. Of the 46 atoms over 5.5 Å away, it moves 1 by more than the 0.5 Å that is allowed. The largest such move is Ag's 1.02 Å, so the supercell may be too small for it, or the crystal unstable. In a supercell of 70 atoms that repeats every 10.7 Å, the calculation gave 1.70 eV for the vacancy, against black As (space group Cmce, not its usual form). That is after 0.27 eV was taken off, by an estimate, for electrons or holes that crowd the bands. The vacancy is set against the supercell relaxed without it, which lies 0.02 eV above the undistorted crystal. The cell's net moment changed by 0.54 μB. A lone vacancy's energy in this crystal may be very different, so nothing here counts as a value. A learned potential (PET-OMat) gave DFT its first guess. Two further starting structures for DFT had a new bond between two of the vacancy's anions, or one anion moved into the empty site. Those gave no clearly lower form."]}, "run_times": {"this_property": ["The learned potential PET-OMat, relaxations of a supercell with a vacancy (69 atoms, 1 defect position): 39 s on 16 vCPUs (AMD EPYC).", "r²SCAN relaxation in a fixed cell, 9 runs (4 k-points): from 42 s (70 atoms, 8 steps) to 91 s (69 atoms, 15 steps) on 16 vCPUs (Intel Xeon), summing to 9.5 min.", "r²SCAN single point, 13 runs: from 20 s (69 atoms, 4 k-points, spin-polarised) to 3.2 min (69 atoms, 16 k-points, spin-polarised) on 16 vCPUs (Intel Xeon), summing to 11 min.", "r²SCAN single point, 2 runs (14 atoms): 14 s (20 k-points) and 27 s (80 k-points) on 4 vCPUs (Intel Xeon).", "Together these used 5.8 vCPU-hours.", "Its runs, timed or not, include those on the perfect crystal, but not any shared ones behind its element's energy."]}}